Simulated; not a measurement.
{"formula": "Ti4SnC2P", "space_group": "P-6m2", "property": "electric field gradients and quadrupole couplings", "method": {"name": "r²SCAN", "program": "dft", "known_error": "In our tests on 74 crystals, 83 quadrupole couplings of various elements lay typically 10% from the measured ones, and within 25% four times in five, though small ones can be far off."}, "notes": ["The gradients are for atoms at rest. Vzz is the tensor's principal value of largest size. A coupling is the size of eQVzz/h, for the isotope's tabulated quadrupole moment Q (Stone, IAEA, INDC(NDS)-0833, 2021). A site's number counts its element's sites in the structure's order.", "Spin–orbit coupling is left out, which can move the gradients at and beside Sn. In our tests it moved some heavy elements' by next to nothing, and Bi's in Bi₂Se₃ by over half."], "caution": "Some of these results are doubtful; see the notes after them.", "structure": {"cell": {"a": 3.178, "c": 12.576}, "sites": [["Ti", "2g", 0, 0, 0.3652], ["Ti", "2h", "1/3", "2/3", 0.1847], ["Sn", "1a", 0, 0, 0], ["C", "2i", "2/3", "1/3", 0.2715], ["P", "1d", "1/3", "2/3", 0.5]], "relaxed_in": "r²SCAN", "starting_structure": "a calculated one from the Open Quantum Materials Database"}, "values": {"sites": {"Ti1": {"Vzz_1e21_V_per_m2": -0.66, "asymmetry": 0.0, "Vzz_axis": "along c", "isotope": "49Ti", "quadrupole_coupling_size_MHz": 3.94, "highest_NQR_line_MHz": 0.845}, "Ti2": {"Vzz_1e21_V_per_m2": 2.12, "asymmetry": 0.0, "Vzz_axis": "along c", "isotope": "49Ti", "quadrupole_coupling_size_MHz": 12.6, "highest_NQR_line_MHz": 2.71}, "Sn": {"Vzz_1e21_V_per_m2": -30.7, "asymmetry": 0.0}, "C": {"Vzz_1e21_V_per_m2": 0.21, "asymmetry": 0.0}, "P": {"Vzz_1e21_V_per_m2": -2.83, "asymmetry": 0.0}}}, "ground_state": {"method": "r²SCAN", "program": "dft", "energy_above_hull_meV_per_atom": 22, "magnetic_order": "none"}, "notes_on_the_results": {"notes": ["At Sn, C and P, a coarser mesh of k-points may change the gradient by up to a quarter, or by 0.04 × 10²¹ V/m² where it is small."]}, "run_times": {"this_property": ["r²SCAN single point with electric field gradients (8 atoms, 4,732 k-points): 17 s on 16 vCPUs (AMD EPYC).", "r²SCAN single point with electric field gradients (8 atoms, 2,000 k-points): 21 s on 4 vCPUs (AMD EPYC).", "Together these used 5.9 vCPU-minutes."]}}